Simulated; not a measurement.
{"formula": "CsRbNaP", "space_group": "P-3m1", "property": "refractive index and optical absorption", "method": {"name": "r²SCAN+rVV10 by independent particles, moved to HSE06's gap, without excitons, local fields, phonons or spin–orbit coupling", "program": "dft", "known_error": "In our tests on 54 crystals with direct gaps over 1.2 eV, it missed the refractive index measured below the gap by 3% on average, while Abbe numbers were about a quarter too high, and absorption near the edge was often only half the measured."}, "notes": ["Local fields would lower the index and the absorption most for light polarised perpendicular to its layers. In our tests on four layered semiconductors, that index less the one within the layers was 0.2 to 0.6 too high, so a large birefringence may be half the real one, and a small one many times too small or of the wrong sign.", "The onsets share the error of HSE06's gap. In our tests on 150 semiconductors to which it gave 1 to 4 eV, HSE06 missed the measured gap by 0.3 eV on average, and was up to about 1 eV too narrow in ionic ones."], "caution": "The crystal's structure or ground state is in some doubt; see the notes after the results.", "structure": {"cell": {"a": 5.276, "c": 11.685}, "sites": [["Cs", "2d", "1/3", "2/3", 0.0987], ["Rb", "2d", "1/3", "2/3", 0.4179], ["Na", "2c", 0, 0, 0.268], ["P", "2d", "1/3", "2/3", 0.734]], "relaxed_in": "r²SCAN+rVV10", "starting_structure": "a guess, made by putting other elements into another crystal's structure, and relaxing or resizing it with learned potentials"}, "values": {"refractive_index_at_long_wavelengths": 2.54, "electronic_permittivity": 6.47, "refractive_index_at_589_nm": 3.11, "refractive_index_at_589_nm_by_polarisation": {"across c": 3.19, "along c": 2.96}, "birefringence_at_long_wavelengths": 0.047, "birefringence_at_589_nm": 0.225, "abbe_number": null, "onset_of_direct_absorption_at_1_per_μm_eV": 1.3, "onset_above_band_gap_eV": 0.25, "onset_of_direct_absorption_at_10_per_μm_eV": 1.95, "direct_absorption_at_589_nm_per_μm": 33, "efficiency_of_an_ideal_solar_cell_0.5_μm_thick_by_direct_absorption_percent": 24.8}, "ground_state": {"method": "r²SCAN+rVV10", "program": "dft", "energy_above_hull_meV_per_atom": 1, "magnetic_order": "none"}, "notes_on_the_results": {"notes": ["Every transition is moved up by 0.28 eV, which makes the least direct gap 1.05 eV, as in HSE06. That is also its band gap.", "The transition across r²SCAN+rVV10's least direct gap, at Γ, is forbidden or nearly so: its Kane energy 2|p|²/m is under 0.01 eV. The first transition at that point whose mean Kane energy is 1 eV or more lies 0.22 eV higher.", "Some polarisation reaches 1 per μm at 1.29 eV, and at 1.46 eV all of them do, a spread of 0.17 eV. By axis, it is first reached at 1.29 eV across c and 1.46 eV along c.", "Up to 8 eV, the mean ε₂, smoothed by 0.1 eV, has peaks of 8.7 at 2.1 eV and 7.9 at 4.3 eV.", "Light of 589 nm lies above the direct gap, so the index there is the real part of a complex one, which we haven't tested and which can change fast with the wavelength. The mean index doesn't rise from 656 nm to 486, where it is 3.38 and 2.70, so it has no Abbe number.", "Sunlight (AM1.5G) offers 45.6 mA/cm² above the band gap of 1.05 eV, of which a film 500 nm thick on a mirror, with no reflection at its front, absorbs 35.7. With only the radiative loss of a perfect absorber with that gap, a film's efficiency would be 24.8%.", "The remaining notes are on the crystal's structure and ground state.", "At its size, the gap in r²SCAN+rVV10 is typically 20 to 40% too narrow, by our tests, and can be under half the real one."]}, "run_times": {"this_property": ["HSE06 single point with band energies (8 atoms, 75 k-points, bands at 6 k-points): 29 s on 16 vCPUs (Intel Xeon).", "r²SCAN+rVV10 single point with independent-particle optics (8 atoms, 144 k-points, 81 bands, k·p interpolation between the k-points): 26 s on 4 vCPUs (Intel Xeon).", "r²SCAN+rVV10 single point with independent-particle optics (8 atoms, 144 k-points, 1 k-point for the optics, 14 empty bands): 17 s on 4 vCPUs (Intel Xeon).", "Together these used 11 vCPU-minutes."]}}